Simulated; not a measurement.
{"formula": "RbTlPbF6", "space_group": "P312", "property": "orbital make-up of the electronic states", "method": {"name": "r²SCAN, with Löwdin's projections of the states", "program": "our DFT code", "known_error": "In our tests on 61 crystals, our DFT code and VASP agreed within 0.05 eV on a centre and 1 point on a share nine times in ten, but another choice of orbitals often changes a share by 10 to 60% of itself, and typically moves a centre by 0.1 eV, or by 0.3 for an early metal's d and 0.7 for a metal's p."}, "notes": ["Our DFT code projects the states on free atoms' orbitals, made orthogonal by Löwdin's method, and our own script averages over energy, so counts and shares are approximate.", "A shell's centre is the mean energy of the middle 80% of its filled states, over all its element's atoms, and its marks are the means around their 10% and 90% points. Its count includes its share of the bonds, so a formally empty shell has one too.", "What a shell has below the lowest energy that is counted, as in the 2s bands of N, O and F, is left out, so its count can be short.", "Energies are from the valence-band top, and states are counted down to −12 eV, or −17 for Rb 4p, Tl 6s and Pb 6s. A shell may have gaps between its marks, so its centre is a mean and needn't be a level. Weight in a distant band can pull a mark far out, and the centre too.", "The shares of the highest filled and the lowest empty state are means over any states that are degenerate with them. Those within 0.3 eV can differ, since a flatter band nearby can outweigh that state.", "The rest of the states lies in shells that aren't named, such as most elements' outer s, or in no orbital, as between the atoms. Most metals' empty p shells aren't projected on, so their neighbours' counts and shares take in part of that weight.", "These states are calculated without spin–orbit coupling, which would split Pb 6p, Rb 4p and Tl 6p.", "The remaining notes are on the crystal's structure and ground state.", "The gap of a halide in r²SCAN is typically 25 to 35% too narrow, by our tests."], "structure": {"cell": {"a": 6.343, "c": 5.472}, "sites": [["Rb", "1a", 0, 0, 0], ["Tl", "1d", "1/3", "2/3", 0.5], ["Pb", "1f", "2/3", "1/3", 0.5], ["F", "6l", 0.0304, 0.3872, 0.2885]], "relaxed_in": "r²SCAN", "starting_structure": "a calculated one from the Alexandria database"}, "values": {"filled_shells": {"Rb 4p": {"electrons_per_atom": 6.0, "centre_eV": -7.78, "lower_mark_eV": -7.8, "upper_mark_eV": -7.7}, "Tl 6s": {"electrons_per_atom": 0.7, "centre_eV": -5.25, "lower_mark_eV": -5.7, "upper_mark_eV": -5.1}, "Tl 6p": {"electrons_per_atom": 0.5, "centre_eV": -3.31, "lower_mark_eV": -4.3, "upper_mark_eV": -2.5}, "Pb 6s": {"electrons_per_atom": 1.9, "centre_eV": -4.28, "lower_mark_eV": -6.2, "upper_mark_eV": -0.1}, "Pb 6p": {"electrons_per_atom": 0.6, "centre_eV": -2.99, "lower_mark_eV": -3.5, "upper_mark_eV": -2.2}, "F 2p": {"electrons_per_atom": 5.6, "centre_eV": -2.34, "lower_mark_eV": -4.1, "upper_mark_eV": -1.4}}, "shares_within_0.3_eV_of_the_valence_band_top_percent": {"F 2p": 64, "Pb 6s": 31, "Tl 6s": 1, "Tl 6p": 1, "the rest": 3}, "shares_within_0.3_eV_of_the_conduction_band_bottom_percent": {"Tl 6s": 52, "F 2p": 33, "Pb 6p": 6, "Pb 6s": 1, "the rest": 8}, "shares_of_the_highest_filled_state_percent": {"F 2p": 65, "Pb 6s": 32, "Tl 6p": 1, "the rest": 2}, "shares_of_the_lowest_empty_state_percent": {"Tl 6s": 50, "F 2p": 32, "Pb 6p": 9, "the rest": 9}}, "ground_state": {"method": "r²SCAN", "program": "our DFT code", "energy_above_hull_meV_per_atom": 69, "magnetic_order": "none"}, "notes_on_the_results": {"notes": ["The highest energy at which Rb 4p holds most of the states is −7.71 eV, and the next band begins 1.45 eV above that."]}, "run_times": {"this_property": ["Our DFT code, r²SCAN single point with density of states (9 atoms, 5×5×5 k-mesh, 10×10×10 k-mesh for the density of states): 23 s on 16 vCPUs (Intel Xeon)."]}}